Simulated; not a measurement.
{"formula": "CsSrMn2Br8", "space_group": "P-3", "property": "magnetic ground state among collinear orders", "method": {"name": "r²SCAN+U+rVV10 (U = 1.7 eV on Mn)", "program": "dft", "known_error": "On oxides and halides with a U in our tests, it told rightly whether a magnet has a net moment or is an antiferromagnet in 158 of 184, missed measured ordered moments by 0.3 μB on average, and gave an order to 10 of 11 that really have none. Its competing phases and elements may have used any of our builds. Put on one zero, their energies agreed within 0.13 meV per atom in nine of ten, but about one magnetic run in fifty ended in another state."}, "notes": ["The moments are spins alone, and a site's is that within a sphere whose radius is about 0.4 of its atom's shortest bond.", "A label such as Br1 counts that element's sites, in the structure's order.", "The polarisation is averaged over about 0.1 eV."], "caution": "Some of these results are doubtful; see the notes after them.", "structure": {"cell": {"a": 6.853, "c": 10.169}, "sites": [["Cs", "1a", 0, 0, 0], ["Sr", "1b", 0, 0, 0.5], ["Mn", "2d", "1/3", "2/3", 0.2383], ["Br", "2d", "1/3", "2/3", -0.0021], ["Br", "6g", 0.0194, 0.3523, 0.6867]], "relaxed_in": "r²SCAN+U+rVV10 (U = 1.7 eV on Mn)", "starting_structure": "a calculated one from the Alexandria database"}, "values": {"magnetic_order": "ferromagnetic", "kind_of_order_is_decided_in_this_method": true, "net_moment_μB_per_formula_unit": 9.0, "magnetisation_T": 0.25, "site_moments_μB": {"Mn": 4.27, "Br1": -0.08}, "spin_polarisation_at_fermi_level_percent": 100, "whole_band_gap_of_the_insulating_spin_eV": 4.78, "list_of_orders": [{"order": "parallel spins", "energy_meV_per_magnetic_atom": 0}, {"order": "spins opposed in none of the Mn–Mn pairs at 6.26 Å and all at 6.63 Å", "energy_meV_per_magnetic_atom": 4.2}, {"order": "spins opposed in 1/6 of the Mn–Mn pairs at 6.26 Å and 1/3 at 6.63 Å", "energy_meV_per_magnetic_atom": 17.4}, {"order": "spins opposed in 1/3 of the Mn–Mn pairs at 6.26 Å and 1/3 at 6.63 Å", "energy_meV_per_magnetic_atom": 31}, {"order": "spins opposed in all of the Mn–Mn pairs at 6.26 Å and none at 6.63 Å", "energy_meV_per_magnetic_atom": 39}]}, "ground_state": {"method": "r²SCAN+U+rVV10", "program": "dft", "energy_above_hull_meV_per_atom": 125}, "notes_on_the_results": {"notes": ["By their coarse meshes of k-points, the list's energies can be several meV off.", "This is the lowest state found from 11 collinear starts. The list's distances and energies, per Mn, are from rougher runs with fewer k-points, on the structure relaxed from parallel spins. With the full k-points, and relaxed only where that promised a gain, the best other state lies 4.1 meV per Mn higher. The list leaves out further states, from +31 up.", "The electrons with a U may settle in several states, and this is the lowest that a search found in this cell.", "The ground state's Fermi level lies about 0.2 eV below a gap of about 4.0 eV, with 1 hole between them for every 12 atoms. It is a half-metal, with its gap in the minority spin.", "The crystal comes out as a metal with its U, which suits insulators: a U favours moments, and an order of charges or orbitals that would open a gap can be missed."]}}